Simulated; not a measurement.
{"formula": "Ca8PdAu5", "space_group": "I-4", "property": "plasma frequency and Fermi velocity", "method": {"name": "r²SCAN", "program": "The DFT code and BoltzTraP2 26.3.1", "known_error": "In our tests on 28 metals, its plasma frequencies missed the measured ones by 13% in the median and were mostly too high, most of all in the magnets Fe and FeSn, at 1.7 and 2.6 times the measured."}, "notes": ["BoltzTraP2 interpolated the bands from 657 irreducible k-points. The sums over the Fermi surface are at 300 K, without spin–orbit coupling. The plasma frequency is Drude's, unscreened. All electrons are taken to have one mean free path λ, which isn't calculated. Correlations that make electrons heavier are left out."], "structure": {"cell": {"a": 9.005, "c": 9.055}, "sites": [["Ca", "8g", 0.0664, 0.3135, 0.945], ["Ca", "8g", 0.0695, 0.1803, 0.305], ["Pd", "2a", 0, 0, 0], ["Au", "2c", 0, 0.5, 0.25], ["Au", "8g", 0.1232, 0.2492, 0.625]], "relaxed_in": "r²SCAN", "starting_structure": "a calculated one from the Alexandria database"}, "values": {"plasma_frequency_eV": 2.86, "rms_fermi_velocity_1e5_m_per_s": 3.65, "resistivity_times_mean_free_path_1e-16_ohm_m2": 24.0, "lowest_plasma_frequency_eV": 2.7, "highest_plasma_frequency_eV": 2.93, "resistivity_times_mean_free_path_along_best_axis_1e-16_ohm_m2": 23.1, "resistivity_times_mean_free_path_along_worst_axis_1e-16_ohm_m2": 26.0}, "ground_state": {"method": "r²SCAN", "program": "dft", "energy_above_hull_meV_per_atom": 41, "magnetic_order": "none"}, "notes_on_the_results": {"notes": ["The plasma frequency is 2.93 eV in the ab plane and 2.70 along c, with a root mean square of 2.86. On their own k-mesh, these sums have 0.61 states per eV and atom at the Fermi level.", "The resistivity times λ is 23.1 × 10⁻¹⁶ Ω m² in the ab plane and 26.0 along c, with a harmonic mean of 24.0."]}, "run_times": {"this_property": ["r²SCAN single point with band energies, 7 runs (14 atoms, 108 k-points): from 13 s (bands at 32 k-points) to 2.1 min (bands at 320 k-points) on 16 vCPUs, summing to 9.0 min.", "BoltzTraP2, band interpolation and Boltzmann transport, 4 runs (14 atoms): from 4 s (8 bands, 32 irreducible k-points) to 7 s (8 bands, 657 irreducible k-points) on 4 vCPUs (AMD EPYC), summing to 20 s.", "Together these used 2.4 vCPU-hours."]}}